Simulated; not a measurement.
{"title": "The residual resistivity of Al3Sc (L12) with Mg on sites of Al, 5.8 for each 100 of all its sites, which is 8% of its Al sites", "composition, at.%": {"Sc": 25.0, "Al": 69.2, "Mg": 5.8}, "the perfect crystal": "Al3Sc (L12), Pm-3m (221)", "series": ["The residual resistivity of Al3Sc (L12) with Mg on sites of Al", "The residual resistivity of Al3Sc (L12) with defects, about 6 for each 100 of all the crystal's sites", "The residual resistivity of aluminides with Mg on sites of Al, about 6 for each 100 of all the crystal's sites"], "method": "The Kubo–Greenwood formula, summed by our own script on the levels and velocities of plane-wave PAW DFT in VASP 6.6.1, in r²SCAN, PBEsol and LDA, all on structures that PBEsol relaxed at 400 eV on 2×2×2 k-points. Each method has one self-consistent run on each cell, on 8 other inequivalent k-points, at 400 eV, with a Gaussian smearing of 0.1 eV and the PBE PAW datasets Mg, Al and Sc_sv. The runs have no spin, and no moments were tried. A periodic cell conducts perfectly by itself, so each one's conductivity, as a mean over directions, was summed with an added scattering rate η of 0.1 to 0.5 eV (a Lorentzian's half width), and fitted to 1/(ρ + aη) + cη. The result is the cells' mean ρ, and the extrapolation is our own. The atoms are at rest, so it leaves out phonons, as well as grain boundaries, surfaces, spin–orbit coupling and localisation beyond the cell.", "structures found by": "Three supercells of different shapes each had 52 Sc and 156 Al sites. In each, 12 random Al atoms were replaced by Mg. Each cell was shaken and relaxed on the learned potential PET-MAD, and PBEsol then relaxed its atoms and its cell. The disorder is frozen in, and wasn't annealed. We didn't calculate whether the crystal would hold so much, or would hold it in this form, so a real film may instead have other defects, clusters or a second phase.", "our tests": "We compared about 680 of our results with about 3 defects for each 100 sites, in PBEsol, with the dilute limit by another method and program, which they needn't match exactly. In hosts with ample carriers, about 530 defects with no spin gave a median of 0.99 times that limit, with four fifths between 0.78 and 1.22 times, and all between 0.3 and 2.5. Another 70 weak scatterers, whose limit is under 5 µΩ·cm, gave 0.8 to 2.3 times, and 34 that were run with spin 0.2 to 1.9. In semimetals and other hosts with few carriers, 46 gave 0.1 to 3.3 times. That leaves out the cases that we call unresolved and ten whose guests lay in another place, and no larger amount was compared. The functionals share these errors, so their spread is no bound on them.", "lab check": "This method narrowly passed its lab check on crystals. r²SCAN (or PBEsol, for three with moments) was off by a factor of 1.32 on average, where our limit for passing is 1.35, against the measured residual resistivities of 21 crystals with 2 to 26% of vacancies or solutes. It gave 0.6 to 1.3 times the measured value, but 3.5 times for one nitride whose perfect crystal is unstable. It put in the right order all ten pairs that differ only in amount, and whose measured values differ by over 20%. None had interstitials or exchanged atoms, and none was of NiAl, TiN, Ru, Mo, Rh or Ir.", "results": {"r²SCAN": {"the residual resistivity, in µΩ·cm": 10.6, "the same from each cell alone, µΩ·cm": [10.3, 11.0, 10.5], "the same from η of 0.2 to 0.6 eV, µΩ·cm": 12.3, "the same for the perfect crystal, which should give zero, µΩ·cm": 0.2, "states at the Fermi level, per eV and atom": 0.3, "the perfect crystal's states there": 0.29}, "PBEsol": {"the residual resistivity, in µΩ·cm": 10.6, "the same from each cell alone, µΩ·cm": [10.3, 10.9, 10.6], "the same from η of 0.2 to 0.6 eV, µΩ·cm": 12.5, "the same for the perfect crystal, which should give zero, µΩ·cm": 0.3, "states at the Fermi level, per eV and atom": 0.33, "the perfect crystal's states there": 0.31}, "LDA": {"the residual resistivity, in µΩ·cm": 10.6, "the same from each cell alone, µΩ·cm": [10.3, 11.0, 10.6], "the same from η of 0.2 to 0.6 eV, µΩ·cm": 12.7, "the same for the perfect crystal, which should give zero, µΩ·cm": 0.3, "states at the Fermi level, per eV and atom": 0.33, "the perfect crystal's states there": 0.31}}, "the methods' range, as % of their mean": 0, "the resistivity over the number of defects for each 100 of all the sites, µΩ·cm": {"r²SCAN": 1.8, "PBEsol": 1.8, "LDA": 1.8}, "each element's rough share of the states at the Fermi level within the atoms' spheres, in r²SCAN, %": {"Sc": 73, "Al": 26, "Mg": 2}, "the relaxed cells, in PBEsol": {"density, g/cm³": 3.02, "the perfect crystal's density, g/cm³": 3.09, "swelling over the perfect crystal with as many sites, % by volume (unsure by 0.5 points or more)": 1.7, "the largest principal strain of any cell against the perfect crystal, at equal volumes, % (unsure by up to 2 points)": 0.1, "rms move of the atoms from their sites, Å": 0.03, "shortest and typical distance from an atom of the first element to the nearest of the second, Å": {"Mg–Mg": [2.92, 3.32], "Mg–Sc": [2.9, 2.94], "Mg–Al": [2.88, 2.89], "Sc–Sc": [3.93, 4.04], "Sc–Al": [2.8, 2.86], "Al–Al": [2.83, 2.87]}}, "the first cell": {"vectors, Å": [[0.003, 8.195, -12.295], [0.001, 12.294, 8.198], [16.415, 0.003, -0.002]], "atoms, Å": [["Mg", 2.06, 4.09, -2.05], ["Mg", 2.07, 16.42, -2.02], ["Mg", 6.14, 4.12, -2.05], ["Mg", 6.16, 10.24, -8.2], ["Mg", 6.16, 8.2, 2.06], ["Mg", 4.13, 14.33, -2.05], ["Mg", 8.21, 2.05, -2.05], ["Mg", 12.29, 10.25, 2.03], ["Mg", 14.36, 16.38, -6.15], ["Mg", 14.36, 10.26, 4.09], ["Mg", 14.37, 14.32, -4.08], ["Mg", 12.32, 6.15, -6.15], ["Al", 16.41, 10.24, -10.24], ["Al", 2.04, 8.19, -10.25], ["Al", 2.05, 2.05, 0.03], ["Al", 16.39, 6.15, -2.05], ["Al", 2.04, 6.15, -4.12], ["Al", 16.41, 6.14, 2.05], ["Al", 2.04, 4.1, 2.05], ["Al", 2.04, 6.14, 0.01], ["Al", 16.41, 10.24, -6.15], ["Al", 2.04, 8.19, -6.14], ["Al", 2.06, 10.24, -8.2], ["Al", 0.0, 10.23, -2.04], ["Al", 2.04, 8.18, -2.06], ["Al", 2.06, 10.22, -4.1], ["Al", 0.02, 10.25, 2.04], ["Al", 2.08, 8.19, 2.04], ["Al", 2.04, 10.24, 0.0], ["Al", 0.03, 10.26, 6.14], ["Al", 2.05, 16.4, -6.14], ["Al", 2.05, 10.26, 4.1], ["Al", 0.04, 14.33, -6.14], ["Al", 2.05, 12.29, -6.15], ["Al", 2.05, 14.33, -8.19], ["Al", 0.02, 14.33, -2.04], ["Al", 2.06, 12.27, -2.04], ["Al", 2.06, 14.33, -4.12], ["Al", 16.41, 14.34, 2.04], ["Al", 2.06, 12.3, 2.04], ["Al", 2.06, 14.34, 0.03], ["Al", 16.4, 2.06, -2.04], ["Al", 2.06, 12.32, 6.15], ["Al", 2.06, 14.35, 4.07], ["Al", 16.4, 18.46, -2.04], ["Al", 2.07, 18.47, -4.12], ["Al", 16.39, 6.16, -6.15], ["Al", 2.03, 4.11, -6.16], ["Al", 2.03, 6.15, -8.16], ["Al", 4.08, 10.23, -10.23], ["Al", 6.15, 8.17, -10.24], ["Al", 6.16, 2.05, 0.05], ["Al", 4.1, 6.14, -2.06], ["Al", 6.16, 6.16, -4.13], ["Al", 4.09, 6.16, 2.06], ["Al", 6.16, 4.13, 2.07], ["Al", 6.15, 6.16, 0.01], ["Al", 4.09, 10.23, -6.16], ["Al", 6.16, 8.19, -6.15], ["Al", 4.11, 10.25, -2.06], ["Al", 6.16, 8.19, -2.04], ["Al", 6.16, 10.24, -4.11], ["Al", 4.09, 10.23, 2.06], ["Al", 6.16, 10.23, -0.02], ["Al", 4.11, 10.28, 6.13], ["Al", 6.18, 16.4, -6.17], ["Al", 6.16, 10.24, 4.11], ["Al", 4.11, 14.33, -6.14], ["Al", 6.16, 12.31, -6.16], ["Al", 6.16, 14.34, -8.17], ["Al", 6.16, 12.27, -2.05], ["Al", 6.16, 14.33, -4.13], ["Al", 4.12, 14.33, 2.03], ["Al", 6.16, 12.27, 2.05], ["Al", 6.16, 14.33, 0.02], ["Al", 4.12, 2.05, -2.05], ["Al", 6.16, 12.29, 6.14], ["Al", 6.17, 14.34, 4.06], ["Al", 4.13, 18.43, -2.05], ["Al", 6.14, 16.41, -2.05], ["Al", 6.16, 18.45, -4.1], ["Al", 4.1, 6.18, -6.13], ["Al", 6.18, 4.11, -6.14], ["Al", 6.17, 6.17, -8.19], ["Al", 8.24, 10.24, -10.24], ["Al", 10.27, 8.2, -10.25], ["Al", 10.26, 2.05, 0.03], ["Al", 8.23, 6.13, -2.06], ["Al", 10.24, 4.12, -2.04], ["Al", 10.28, 6.16, -4.09], ["Al", 8.23, 6.17, 2.06], ["Al", 10.28, 4.1, 2.06], ["Al", 10.27, 6.15, 0.0], ["Al", 8.23, 10.24, -6.15], ["Al", 10.27, 8.21, -6.14], ["Al", 10.26, 10.25, -8.2], ["Al", 8.2, 10.25, -2.06], ["Al", 10.26, 8.19, -2.06], ["Al", 10.24, 10.24, -4.1], ["Al", 8.23, 10.23, 2.03], ["Al", 10.25, 8.18, 2.03], ["Al", 10.26, 10.25, -0.03], ["Al", 8.21, 10.26, 6.15], ["Al", 10.26, 16.39, -6.12], ["Al", 10.28, 10.26, 4.11], ["Al", 8.21, 14.34, -6.14], ["Al", 10.26, 12.29, -6.14], ["Al", 10.26, 14.32, -8.18], ["Al", 8.19, 14.34, -2.05], ["Al", 10.24, 12.29, -2.05], ["Al", 10.25, 14.33, -4.09], ["Al", 8.21, 14.34, 2.04], ["Al", 10.26, 12.32, 2.03], ["Al", 10.24, 14.35, -0.02], ["Al", 10.25, 12.28, 6.17], ["Al", 10.24, 14.36, 4.08], ["Al", 8.2, 18.43, -2.04], ["Al", 10.23, 16.39, -2.04], ["Al", 10.25, 18.45, -4.08], ["Al", 8.24, 6.17, -6.16], ["Al", 10.28, 16.38, 2.02], ["Al", 10.28, 6.14, -8.22], ["Al", 12.32, 10.26, -10.26], ["Al", 14.37, 8.2, -10.25], ["Al", 14.36, 2.05, 0.0], ["Al", 12.32, 6.14, -2.07], ["Al", 14.38, 4.1, -2.04], ["Al", 14.36, 6.15, -4.08], ["Al", 12.31, 6.14, 2.04], ["Al", 14.35, 4.1, 2.06], ["Al", 14.37, 6.15, 0.0], ["Al", 12.31, 10.23, -6.15], ["Al", 14.36, 8.22, -6.15], ["Al", 14.37, 10.25, -8.2], ["Al", 12.31, 10.25, -2.02], ["Al", 14.38, 8.19, -2.04], ["Al", 14.37, 10.26, -4.09], ["Al", 14.36, 8.16, 2.06], ["Al", 14.37, 10.25, -0.01], ["Al", 12.27, 10.25, 6.14], ["Al", 12.27, 14.32, -6.12], ["Al", 14.37, 12.28, -6.15], ["Al", 14.37, 6.15, 4.09], ["Al", 12.28, 14.33, -2.07], ["Al", 14.38, 12.27, -2.05], ["Al", 12.31, 14.35, 2.03], ["Al", 14.36, 12.33, 2.05], ["Al", 14.37, 14.34, -0.02], ["Al", 12.3, 2.05, -2.02], ["Al", 14.37, 12.32, 6.16], ["Al", 14.37, 14.34, 4.11], ["Al", 12.31, 18.46, -2.03], ["Al", 14.38, 16.41, -2.07], ["Al", 14.37, 18.44, -4.09], ["Al", 14.34, 16.37, 2.05], ["Al", 14.35, 6.16, -8.22], ["Sc", 16.41, 8.2, -12.29], ["Sc", 16.38, 4.1, -4.14], ["Sc", 16.38, 4.1, 0.04], ["Sc", 16.41, 8.21, -8.2], ["Sc", 16.41, 8.21, -4.1], ["Sc", 0.0, 8.19, 0.01], ["Sc", 0.08, 8.16, 4.06], ["Sc", 0.0, 12.28, -8.2], ["Sc", 0.04, 12.24, -4.1], ["Sc", 0.01, 12.29, 0.0], ["Sc", 0.04, 12.33, 4.1], ["Sc", 0.05, 16.43, -4.1], ["Sc", 16.38, 16.4, 0.04], ["Sc", 4.11, 8.19, -12.29], ["Sc", 4.1, 4.1, -4.19], ["Sc", 4.1, 4.1, 0.08], ["Sc", 4.06, 8.16, -8.2], ["Sc", 4.1, 8.21, -4.09], ["Sc", 4.07, 8.2, -0.04], ["Sc", 4.06, 8.2, 4.15], ["Sc", 4.07, 12.32, -8.2], ["Sc", 4.11, 12.25, -4.14], ["Sc", 4.11, 12.25, 0.03], ["Sc", 4.1, 12.3, 4.09], ["Sc", 4.14, 16.43, -4.18], ["Sc", 4.15, 16.44, 0.09], ["Sc", 8.21, 20.46, -4.05], ["Sc", 8.25, 4.14, -4.18], ["Sc", 8.24, 4.14, 0.08], ["Sc", 8.25, 8.17, -8.2], ["Sc", 8.21, 8.2, -4.09], ["Sc", 8.24, 8.19, -0.04], ["Sc", 8.25, 8.2, 4.14], ["Sc", 8.25, 12.32, -8.2], ["Sc", 8.21, 12.29, -4.1], ["Sc", 8.2, 12.29, 0.0], ["Sc", 8.22, 12.26, 4.06], ["Sc", 8.2, 16.39, -4.1], ["Sc", 8.2, 16.4, 0.0], ["Sc", 12.32, 8.19, -12.29], ["Sc", 12.31, 4.05, -4.06], ["Sc", 12.32, 4.11, -0.01], ["Sc", 12.31, 8.24, -8.23], ["Sc", 12.32, 8.25, -4.06], ["Sc", 12.32, 8.16, -0.04], ["Sc", 12.23, 8.12, 4.1], ["Sc", 12.31, 12.29, -8.19], ["Sc", 12.27, 12.24, -4.09], ["Sc", 12.31, 12.34, -0.04], ["Sc", 12.27, 12.38, 4.13], ["Sc", 12.24, 16.43, -4.06], ["Sc", 12.32, 16.35, -0.05]]}, "run_times": ["relaxations with the learned potential PET-MAD, and not DFT, 4 runs (208 atoms): 21 to 47 s each on 4 vCPUs (AMD EPYC, Intel Xeon).", "PBEsol relaxation, in VASP, 4 runs (208 atoms): 578 to 2,015 s each on 32 vCPUs (AMD EPYC).", "r²SCAN single point with optical matrix elements, in VASP, 6 runs (208 atoms): 1,644 to 2,415 s each on 32 vCPUs (AMD EPYC, Intel Xeon).", "PBEsol single point with optical matrix elements, in VASP, 6 runs (208 atoms): 1,026 to 2,132 s each on 32 vCPUs (AMD EPYC, Intel Xeon).", "LDA single point with optical matrix elements, in VASP, 6 runs (208 atoms): 1,038 to 1,705 s each on 32 vCPUs (AMD EPYC, Intel Xeon)."]}